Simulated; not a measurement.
{"molecule": "Ni(CO)3(PF3)", "what": "How tricarbonyl(trifluorophosphine)nickel ionises, takes up an electron and breaks into ions, in the gas", "formula": "C3F3NiO3P", "ligands": {"CO": "carbonyl", "PF3": "trifluorophosphine"}, "about": "Each species is calculated as one molecule in vacuum, in its lowest form found. Molecules are chosen to fill series, and some have never been made.", "series": ["The ions of M(CO)3(PF3), in the gas", "The ions of Ni(CO)3L (L neutral), in the gas", "The ions of Ni(CO)ₙ(PF3), in the gas", "The ions of Ni(CO)₄₋ₙ(PF3)ₙ, in the gas", "Ions by the loss of CO from M(CO)3(PF3), in the gas", "Ions by the loss of CO from Ni(CO)3L (L neutral), in the gas", "Ions by the loss of CO from Ni(CO)ₙ(PF3), in the gas", "Ions by the loss of PF3 from M(CO)3(PF3), in the gas", "Ions by the loss of L from Ni(CO)3L (L neutral), in the gas", "Ions by the loss of PF3 from Ni(CO)ₙ(PF3), in the gas"], "method": {"program": "PySCF 2.15.1, with density fitting. Our own code converges most of its orbitals, by direct minimisation, moves the atoms, and does some of its sums in a faster order.", "structures": "Relaxed in ωB97X-D3(BJ) and def2-TZVP (def2-SVP on C and H past 12 atoms), with core potentials beyond Kr, and with diffuse s and p functions for an anion. Differences of its forces gave the harmonic vibrations. Hirshfeld's charges and spins rest on spherical, spin-restricted Hartree–Fock atoms in their ground configurations, with fractional fillings.", "search": "A neutral's shapes, conformers and spins were searched with the learned potential OrbMol-v2, and then with DFT. Each ion was relaxed in its likely spins, first in def2-SVP, from the neutral's structure, from forms that the potential proposed and, with up to 8 atoms, from stretched and bent ones. It's the lowest form that any start reached, even if its bonds changed. Other isomers weren't searched for, and may lie lower. A second search for Ni(CO)3(PF3)⁻ started with a neutral ligand pulled off.", "energies": "Differences of single points on those structures, with all electrons and scalar relativity (X2C), in x2c-TZVPPall with diffuse s, p and d functions (on H, x2c-TZVPall with a diffuse s). Each electronic state is the lowest found in ωB97X-D3(BJ), and the other methods start from it. Open shells are unrestricted, and so is a singlet where that was found to lower it. The main method is ωB97M-V, whose VV10 term is added after convergence, and B2GP-PLYP is a double hybrid. Each species has the spin that is lowest in ωB97M-V, unless all three other functionals put another lower. PBE0, and r²SCAN more so, tend to spread a hole or an extra electron too widely, which makes such ions too stable. An anion counts only if it holds its electron, in ωB97M-V and at its own structure, since the energy of one that doesn't depends on the basis.", "shared_terms": "Every method's value includes the same spin–orbit shift, from two-component X2C with Boettger's screening, in a split-valence basis, with 30% exact and 70% non-collinear Slater exchange, whose spin part is scaled where a transition metal's spin would otherwise change. In tests that scaling itself lowered a state by up to 0.14 eV (2% of an ionisation energy), and which states had it isn't recorded. The shift can also miss much of a degenerate level's lowering, which matters most in small radicals of heavy metals. Adiabatic values and thresholds are for 0 K, with the same unscaled zero-point energies. Vertical ones have none. An affinity is positive where the anion lies below the neutral.", "neutrals_whose_search_was_refined_in_PBE0-D3(BJ)_in_dft": ["Ni(CO)3(PF3)", "Ni(CO)2(PF3)", "CO", "Ni(CO)3", "PF3"]}, "checks_against_measurements": ["On 24 measured vertical ionisation energies of transition metals' compounds (d⁰ and d¹⁰ halides and oxides, metallocenes and two carbonyls), ωB97M-V is off by a mean of 0.22 eV (2.3%), which passes the limit of 5% that was set beforehand, as do its trends. It had no case like this one, so this counts as unchecked.", "On 23 measured adiabatic ionisation energies of transition metals' compounds (small oxides, carbonyls, Cp compounds and three monofluorides), ωB97M-V is off by a mean of 0.22 eV (2.9%), which passes the limit of 5% that was set beforehand, as do its trends. It had no case like this one, so this counts as unchecked.", "On 36 measured adiabatic electron affinities of transition metals' compounds (mostly oxides and carbonyls, with only two halides), ωB97M-V is off by a mean of 0.20 eV (9.8%), which passes the limit of 12% that was set beforehand, as do its trends. It had no case like this one, so this counts as unchecked.", "On 14 measured vertical detachment energies (two thirds of them of metal halides' closed-shell anions), ωB97M-V is off by a mean of 0.13 eV (2.7%), but that is too few to judge. It gave no value for 1 more. Its mean signed error is -2.0%, and its largest is 0.22 eV. Its differences between related molecules are 17% off, and 5 of the 5 that are clearly not zero have the right sign. The other methods' mean errors are PBE0-D3(BJ) 11.1% on 14, r²SCAN-D4 15.0% on 14, B2GP-PLYP-D3(BJ) 5.4% on 14, CCSD(T) 1.2% on 14.", "On 16 measured thresholds of dissociative ionisation (of halomethanes, three hydrides and three carbonyls), ωB97M-V is off by a mean of 0.25 eV (2.1%), which passes the limit of 3% that was set beforehand, as do its trends. It had no case like this one, so this counts as unchecked.", "Vertical affinities and the other thresholds have no check of their own."], "check_of_the_search": "120 of these molecules, of up to 25 atoms, were drawn at random and calculated again from other starts, with twice the search. Of 63 main-group ones, 59 kept their ionisation energies and adiabatic affinity within 0.05 eV (about 0.5% of an ionisation energy), and in 1 a value changed by over 0.2 eV or only one search found the ion. Of 57 with a transition metal, 54 kept their ionisation energies and adiabatic affinity within 0.05 eV (about 0.5% of an ionisation energy), and in none a value changed by over 0.2 eV or only one search found the ion.", "check_in_a_second_code": "Psi4 1.11 repeated ωB97M-V's single points for 56 small molecules drawn at random, from its own first guess and with no search for the electronic state. Of 99 adiabatic ionisation energies and affinities, 88 agree within 0.02 eV (about 0.2% of an ionisation energy, or 1% of an affinity), and 9 differ by over 0.1 eV. In 8 of those Psi4's total energies are the higher, as they would be if it stopped in a higher state. The median difference is 0.3 meV. ", "doubts": ["Some of these results are doubtful; see the notes after them."], "ionisation": {"vertical_ionisation_energy": {"eV": {"ωB97M-V": 8.64, "PBE0-D3(BJ)": 8.74, "r²SCAN-D4": 9.11, "B2GP-PLYP-D3(BJ)": 10.7}, "agreement": "They agree on its sign, and span 2.06 eV (24% of ωB97M-V's).", "of_which_eV": {"spin–orbit": -0.02}}, "adiabatic_ionisation_energy": {"eV": {"ωB97M-V": 7.92, "PBE0-D3(BJ)": 8.13, "r²SCAN-D4": 8.77, "B2GP-PLYP-D3(BJ)": 10.22}, "agreement": "They agree on its sign, and span 2.30 eV (29% of ωB97M-V's).", "of_which_eV": {"zero-point": -0.03, "spin–orbit": 0.0}}, "the_ion's_relaxation_from_the_neutral's_structure_in_ωB97M-V_eV": -0.7, "the_orbital_that_is_emptied_in_ωB97M-V": {"percent_on": {"Ni 3d": 68, "C 2p": 10, "O 2p": 7, "P 3s": 5}, "rms_radius_Å": 1.4, "without_that_electron_it_is_a": "doublet"}}, "attachment": {"adiabatic_electron_affinity": {"eV": {"ωB97M-V": 0.13, "PBE0-D3(BJ)": 0.41, "r²SCAN-D4": 0.6, "B2GP-PLYP-D3(BJ)": 0.03}, "agreement": "They leave its sign open, as one is within 0.05 eV of zero, and span 0.57 eV (438% of ωB97M-V's).", "of_which_eV": {"zero-point": 0.07, "spin–orbit": 0.0}}, "anion's_vertical_detachment_energy": {"eV": {"ωB97M-V": 2.62, "PBE0-D3(BJ)": 2.83, "r²SCAN-D4": 2.83, "B2GP-PLYP-D3(BJ)": 2.63}, "agreement": "They agree on its sign, and span 0.21 eV (8% of ωB97M-V's).", "of_which_eV": {"spin–orbit": 0.0}}, "the_extra_electron's_orbital_in_the_relaxed_anion_in_ωB97M-V": {"percent_on": {"P 3p": 55, "F 2p": 18, "C 2p": 8, "O 2p": 5, "beyond the free atoms' filled and partly filled shells": 6}, "rms_radius_Å": 2.0, "without_that_electron_it_is_a": "singlet"}, "notes": ["At the neutral's structure, Ni(CO)3(PF3)⁻ isn't bound in these calculations, so no vertical affinity is given."]}, "breaking": {"a_threshold_is": "The least energy that an electron has to bring, for two parts at rest in their lowest forms. An ion can appear later than that, since no barrier or rate of breaking is calculated, and attachment happens only at the molecule's resonances, which aren't calculated either. A negative threshold means that the step gives out energy. To break a bond into neutrals or an ion pair, an electron usually has to excite the molecule first, which can take several eV more than the energy given. Only the breaks that are listed were calculated, and another, such as one within a ligand or the loss of H2 or HX, may need less.", "breaks": [{"parts": [{"species": "Ni(CO)2(PF3)", "name": "dicarbonyl(trifluorophosphine)nickel", "spins": {"Ni(CO)2(PF3)": "singlet", "Ni(CO)2(PF3)⁺": "doublet", "Ni(CO)2(PF3)⁻": "doublet"}, "in_ωB97M-V_eV": {"adiabatic ionisation energy": 7.64, "adiabatic electron affinity": 1.17}}, {"species": "CO", "name": "carbon monoxide", "spins": {"CO": "singlet", "CO⁺": "doublet"}, "in_ωB97M-V_eV": {"adiabatic ionisation energy": 14.21}, "notes": ["No form of CO⁻ was found that holds its electron and lies less than 1 eV above CO, in ωB97X-D3(BJ) and without zero-point energy."]}], "thresholds": [{"bond dissociation energy at 0 K": "Ni(CO)3(PF3) → Ni(CO)2(PF3) + CO", "eV": {"ωB97M-V": 1.11, "PBE0-D3(BJ)": 1.28, "r²SCAN-D4": 1.55, "B2GP-PLYP-D3(BJ)": 1.78}, "agreement": "They agree on its sign, and span 0.67 eV (60% of ωB97M-V's).", "of_which_eV": {"zero-point": -0.09, "spin–orbit": 0.0}}, {"dissociative ionisation": "e⁻ + Ni(CO)3(PF3) → Ni(CO)2(PF3)⁺ + CO + 2 e⁻", "eV": {"ωB97M-V": 8.75, "PBE0-D3(BJ)": 9.09, "r²SCAN-D4": 10.02, "B2GP-PLYP-D3(BJ)": 11.28}, "agreement": "They agree on its sign, and span 2.53 eV (29% of ωB97M-V's).", "of_which_eV": {"zero-point": -0.1, "spin–orbit": 0.0}, "dissociation_energy_of_Ni(CO)3(PF3)⁺_into_these_in_ωB97M-V_eV": 0.83}, {"dissociative ionisation": "e⁻ + Ni(CO)3(PF3) → Ni(CO)2(PF3) + CO⁺ + 2 e⁻", "eV": {"ωB97M-V": 15.33, "PBE0-D3(BJ)": 15.26, "r²SCAN-D4": 15.39, "B2GP-PLYP-D3(BJ)": 15.81}, "agreement": "They agree on its sign, and span 0.55 eV (4% of ωB97M-V's).", "of_which_eV": {"zero-point": -0.08, "spin–orbit": 0.0}, "dissociation_energy_of_Ni(CO)3(PF3)⁺_into_these_in_ωB97M-V_eV": 7.41}, {"dissociative attachment": "e⁻ + Ni(CO)3(PF3) → Ni(CO)2(PF3)⁻ + CO", "eV": {"ωB97M-V": -0.06, "PBE0-D3(BJ)": -0.13, "r²SCAN-D4": -0.1, "B2GP-PLYP-D3(BJ)": 0.46}, "agreement": "They disagree on its sign, and span 0.59 eV (983% of ωB97M-V's).", "of_which_eV": {"zero-point": -0.11, "spin–orbit": 0.0}, "dissociation_energy_of_Ni(CO)3(PF3)⁻_into_these_in_ωB97M-V_eV": 0.07}, {"ion pair": "e⁻ + Ni(CO)3(PF3) → Ni(CO)2(PF3)⁻ + CO⁺ + e⁻", "eV": {"ωB97M-V": 14.16, "PBE0-D3(BJ)": 13.84, "r²SCAN-D4": 13.73, "B2GP-PLYP-D3(BJ)": 14.48}, "agreement": "They agree on its sign, and span 0.75 eV (5% of ωB97M-V's).", "of_which_eV": {"zero-point": -0.1, "spin–orbit": 0.0}}]}, {"parts": [{"species": "Ni(CO)3", "name": "tricarbonylnickel", "spins": {"Ni(CO)3": "singlet", "Ni(CO)3⁺": "doublet", "Ni(CO)3⁻": "doublet"}, "in_ωB97M-V_eV": {"adiabatic ionisation energy": 7.57, "adiabatic electron affinity": 0.89}}, {"species": "PF3", "name": "phosphorus trifluoride", "spins": {"PF3": "singlet", "PF3⁺": "doublet", "PF3⁻": "doublet"}, "in_ωB97M-V_eV": {"adiabatic ionisation energy": 11.4, "adiabatic electron affinity": -0.36}}], "thresholds": [{"bond dissociation energy at 0 K": "Ni(CO)3(PF3) → Ni(CO)3 + PF3", "eV": {"ωB97M-V": 1.07, "PBE0-D3(BJ)": 1.15, "r²SCAN-D4": 1.33, "B2GP-PLYP-D3(BJ)": 1.6}, "agreement": "They agree on its sign, and span 0.53 eV (50% of ωB97M-V's).", "of_which_eV": {"zero-point": -0.07, "spin–orbit": 0.0}}, {"dissociative ionisation": "e⁻ + Ni(CO)3(PF3) → Ni(CO)3⁺ + PF3 + 2 e⁻", "eV": {"ωB97M-V": 8.64, "PBE0-D3(BJ)": 9.0, "r²SCAN-D4": 9.98, "B2GP-PLYP-D3(BJ)": 11.17}, "agreement": "They agree on its sign, and span 2.53 eV (29% of ωB97M-V's).", "of_which_eV": {"zero-point": -0.09, "spin–orbit": 0.0}, "dissociation_energy_of_Ni(CO)3(PF3)⁺_into_these_in_ωB97M-V_eV": 0.72}, {"dissociative ionisation": "e⁻ + Ni(CO)3(PF3) → Ni(CO)3 + PF3⁺ + 2 e⁻", "eV": {"ωB97M-V": 12.47, "PBE0-D3(BJ)": 12.33, "r²SCAN-D4": 12.35, "B2GP-PLYP-D3(BJ)": 12.85}, "agreement": "They agree on its sign, and span 0.52 eV (4% of ωB97M-V's).", "of_which_eV": {"zero-point": -0.04, "spin–orbit": 0.0}, "dissociation_energy_of_Ni(CO)3(PF3)⁺_into_these_in_ωB97M-V_eV": 4.55}, {"dissociative attachment": "e⁻ + Ni(CO)3(PF3) → Ni(CO)3⁻ + PF3", "eV": {"ωB97M-V": 0.18, "PBE0-D3(BJ)": -0.06, "r²SCAN-D4": -0.14, "B2GP-PLYP-D3(BJ)": 0.72}, "agreement": "They disagree on its sign, and span 0.86 eV (478% of ωB97M-V's).", "of_which_eV": {"zero-point": -0.08, "spin–orbit": 0.0}, "dissociation_energy_of_Ni(CO)3(PF3)⁻_into_these_in_ωB97M-V_eV": 0.32}, {"dissociative attachment": "e⁻ + Ni(CO)3(PF3) → Ni(CO)3 + PF3⁻", "eV": {"ωB97M-V": 1.44, "PBE0-D3(BJ)": 1.35, "r²SCAN-D4": 1.5, "B2GP-PLYP-D3(BJ)": 1.94}, "agreement": "They agree on its sign, and span 0.59 eV (41% of ωB97M-V's).", "of_which_eV": {"zero-point": -0.15, "spin–orbit": 0.0}, "dissociation_energy_of_Ni(CO)3(PF3)⁻_into_these_in_ωB97M-V_eV": 1.57}, {"ion pair": "e⁻ + Ni(CO)3(PF3) → Ni(CO)3⁺ + PF3⁻ + e⁻", "eV": {"ωB97M-V": 9.0, "PBE0-D3(BJ)": 9.2, "r²SCAN-D4": 10.15, "B2GP-PLYP-D3(BJ)": 11.51}, "agreement": "They agree on its sign, and span 2.51 eV (28% of ωB97M-V's).", "of_which_eV": {"zero-point": -0.17, "spin–orbit": 0.0}}]}], "notes": ["In ωB97M-V the lowest dissociative ionisation here is e⁻ + Ni(CO)3(PF3) → Ni(CO)3⁺ + PF3 + 2 e⁻, at 8.64 eV. It's the lowest in the other methods too.", "In ωB97M-V the lowest dissociative attachment here is e⁻ + Ni(CO)3(PF3) → Ni(CO)2(PF3)⁻ + CO, at -0.06 eV. Another is lower in r²SCAN-D4."]}, "structures": [{"species": "Ni(CO)3(PF3)", "spin": "singlet", "in_ωB97X-D3(BJ)": {"parts": [{"part": "Ni", "count": 1, "Hirshfeld_charge_e": -0.11}, {"part": "CO", "count": 3, "distances_Å": {"Ni–C": 1.833}, "Hirshfeld_charge_e": 0.02}, {"part": "PF3", "count": 1, "distances_Å": {"Ni–P": 2.108}, "Hirshfeld_charge_e": 0.06}], "angles_degrees": {"C–Ni–C": [111], "C–Ni–P": [108]}, "zero_point_energy_eV": 0.943, "atoms_Å": "Ni 0.000 0.000 0.000; C -0.220 -1.455 -1.093; O -0.363 -2.363 -1.755; C -0.954 1.437 -0.623; O -1.554 2.325 -0.988; C 1.777 0.421 0.164; O 2.874 0.677 0.280; F -1.259 -1.945 2.193; P -0.747 -0.490 1.910; F -1.987 0.283 2.475; F 0.181 -0.346 3.165"}}, {"species": "Ni(CO)3(PF3)⁺", "spin": "doublet", "⟨S²⟩_in_ωB97M-V": 0.76, "starts_relaxed": {"by the learned potential": 20, "by DFT": 3}, "in_ωB97X-D3(BJ)": {"parts": [{"part": "Ni", "count": 1, "Hirshfeld_charge_e": 0.13, "Hirshfeld_spin": 0.92}, {"part": "CO", "count": 3, "distances_Å": {"Ni–C": 1.965}, "Hirshfeld_charge_e": 0.19, "Hirshfeld_spin": 0.01}, {"part": "PF3", "count": 1, "distances_Å": {"Ni–P": 2.265}, "Hirshfeld_charge_e": 0.31, "Hirshfeld_spin": 0.06}], "angles_degrees": {"C–Ni–C": [118], "C–Ni–P": [99]}, "zero_point_energy_eV": 0.912, "atoms_Å": "Ni 0.000 0.000 0.000; C -0.350 -1.706 -0.910; O -0.565 -2.694 -1.388; C -1.194 1.510 -0.400; O -1.895 2.361 -0.585; C 1.863 0.412 0.471; O 2.914 0.636 0.781; F -1.317 -1.965 2.240; P -0.787 -0.530 2.057; F -1.974 0.306 2.570; F 0.203 -0.414 3.231"}}, {"species": "Ni(CO)3(PF3)⁻", "spin": "doublet", "⟨S²⟩_in_ωB97M-V": 0.76, "starts_relaxed": {"by the learned potential": 20, "by DFT": 2}, "in_ωB97X-D3(BJ)": {"parts": [{"part": "Ni", "count": 1, "Hirshfeld_charge_e": -0.15, "Hirshfeld_spin": 0.03}, {"part": "CO", "count": 3, "distances_Å": {"Ni–C": 1.794}, "Hirshfeld_charge_e": -0.11, "Hirshfeld_spin": 0.04}, {"part": "PF3", "count": 1, "distances_Å": {"Ni–P": 2.271}, "Hirshfeld_charge_e": -0.56, "Hirshfeld_spin": 0.85}], "angles_degrees": {"C–Ni–C": [115], "C–Ni–P": [102, 106]}, "zero_point_energy_eV": 0.869, "atoms_Å": "Ni 0.000 0.000 0.000; C -0.023 -1.557 -0.890; O -0.048 -2.565 -1.434; C -1.206 1.208 -0.570; O -1.995 1.973 -0.884; C 1.644 0.661 0.317; O 2.679 1.076 0.567; F -2.458 -0.396 1.888; P -0.749 -0.470 2.092; F -0.863 0.862 3.007; F 0.711 -0.840 2.927"}}], "notes_on_the_results": {"doubts": ["ωB97M-V lies 0.36 eV outside the other functionals' range for e⁻ + Ni(CO)3(PF3) → Ni(CO)3⁺ + PF3 + 2 e⁻ (and over 0.3 eV for 1 more threshold), so the main value is unsure. In smaller compounds of transition metals where it did so, CCSD(T) usually lay towards the others.", "The double hybrid lies 1.59 eV outside the other functionals' range for the vertical ionisation energy (and over 0.6 eV for the adiabatic ionisation energy and 3 thresholds). Either side may be wrong, as where one determinant describes a species badly.", "In the reference determinant of B2GP-PLYP-D3(BJ), Ni(CO)3⁻ is a mixture of spins (⟨S²⟩ is 0.99, against 0.75 for a pure doublet), which makes B2GP-PLYP-D3(BJ) less sure."]}, "run_times": ["ωB97X-D3(BJ) relaxations of a neutral species, with its vibrations, and its single points in four functionals and with spin–orbit coupling, and its ions at that structure, its Hartree–Fock orbitals and its dipole in small fields, in PySCF, 3 runs (7 to 11 atoms): 522 to 1,681 s each on 8 vCPUs (AMD EPYC).", "search over the ions' shapes, conformers and spins, with the learned potential OrbMol-v2, 4 runs (4 to 11 atoms): 19 to 30 s each on 4 vCPUs (AMD EPYC, Intel Xeon).", "ωB97X-D3(BJ) relaxations of a cation, with its vibrations, and its single points in four functionals and with spin–orbit coupling, in PySCF, 3 runs (7 to 11 atoms): 1,022 to 3,094 s each on 8 vCPUs (AMD EPYC).", "ωB97X-D3(BJ) relaxations of an anion, with its vibrations, and its single points in four functionals and with spin–orbit coupling, in PySCF, 3 runs (7 to 11 atoms): 696 to 4,220 s each on 8 vCPUs (AMD EPYC, Intel Xeon).", "ωB97X-D3(BJ) relaxations of an anion, in PySCF (11 atoms): 1,143 s on 16 vCPUs (Intel Xeon).", "ωB97X-D3(BJ) relaxations of a neutral species, with its vibrations, and its single points in four functionals and with spin–orbit coupling, and its ions at that structure, its Hartree–Fock orbitals and its dipole in small fields, in PySCF, 2 runs (2 to 4 atoms): 21 to 63 s each on 4 vCPUs (AMD EPYC).", "ωB97X-D3(BJ) relaxations of a cation, with its vibrations, and its single points in four functionals and with spin–orbit coupling, in PySCF, 2 runs (2 to 4 atoms): 26 to 135 s each on 4 vCPUs (AMD EPYC).", "ωB97X-D3(BJ) relaxations of an anion, in PySCF (2 atoms): 14 s on 4 vCPUs (AMD EPYC).", "ωB97X-D3(BJ) relaxations of an anion, with its vibrations, and its single points in four functionals and with spin–orbit coupling, in PySCF (4 atoms): 226 s on 4 vCPUs (AMD EPYC)."]}